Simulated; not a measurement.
{"material": "ZrN on Cd₂SeTe(001)", "family": "semiconductors under one contact", "design": {"semiconductor": "Cd2SeTe", "face": "(001)", "contact": "ZrN"}, "name": "ZrN on Cd₂SeTe(001)", "semiconductor": "Cd2SeTe", "semiconductor_face": "(001)", "contact": "ZrN", "contact_structure": "rock salt", "contact_space_group": "Fm-3m", "spin": "none, so any magnetic order is left out", "terminating_element": null, "segregated_element": null, "method": "Periodic cells of alternating semiconductor and contact, each with two interfaces and its own orientation of the contact, which takes the strain. The learned potential PET-MAD chose each cell's endings and arrangement. Our DFT code then relaxed all but the semiconductor's middle in r²SCAN (PAW, 480 eV). A barrier joins r²SCAN's Fermi level to the bulk's HSE06 band edges through the electrostatic potential in that middle, with spin–orbit coupling in the valence edge. It and the interface energy are means of the cell's two interfaces. The interface energy is against the bulk semiconductor and the strained contact, whose strain energy is the learned potential's, at the chemical potentials given, which are in the middle of any range that is left free, and against the pure element for any added atoms. That with no reservoir has each cell at the potentials that favour it least, of those that the two crystals allow with the difference between the two mixed elements held as given. A relaxation has settled once its forces are under 0.12 eV/Å and the next step promises under 0.03 eV, or once they are under 0.35 eV/Å and two steps have gained under 0.03 eV.", "check_against_measurements": {"summary": "The calculated electron barriers were compared with 84 published values, for cleanly laid metals and a few silicides on 16 semiconductors, and their difference between two semiconductors under one contact was 0.42 eV off (root mean square), or 0.38 eV without two partly finished cases. Diamond, SiC, GaN and ZnO were then set aside, as their barriers had been 0.6 to 1.2 eV off in separate checks of changing the contact, and on the other eleven it was 0.30 eV off, against 0.58 eV for predicting none, with barriers that were 0.16 eV too low on average, and nearly 0.4 eV on ZnS, ZnTe and CdTe. The difference between two contacts on one III–V crystal was worse than predicting none, and so was that between two nitrides or other such compounds on Si or Ge. On Ge, counting a later comparison, six of the seven contacts that were calculated under 0.35 eV measure 0.49 to 0.60. The ordered alloys, InAs, GaSb, AlSb, AlP, BP, BAs, BeTe, CdSe, the polar faces of CdS, compound contacts on any of these but Si and Ge, hole barriers, interface energies and the effect of changing the face are unchecked.", "properties": {"electron barrier": {"bar": "missed, with an error in a change of 0.42 eV, against a bar of 0.40 and 1.50 for predicting no change, once two partly finished cases are counted", "least_change_taken_as_resolved": "0.45 eV"}}, "failed": {"a barrier's change between two contacts on one III–V crystal": "an error in a change of 0.22 eV, against a bar of 0.40 and 0.17 for predicting no change", "a barrier's change between two nitrides or other such compounds on Si or Ge": "an error in a change of 0.36 eV, against a bar of 0.40 and 0.26 for predicting no change"}}, "notes": ["with one cell, the barrier is that of the arrangement found, and another search could give a different one", "every interface is clean and at 0 K; the search lets the outer 3 to 4 Å of each crystal mix, which for a reactive metal can take up most or all of the contact, as that may be only 11 Å thick", "the search is short and can miss the lowest arrangement, and the barriers have no image lowering or band bending", "the k-mesh is shifted to leave out the zone's centre, so states at a band's very edge aren't sampled; a negative barrier means that the Fermi level lies in the band, and its size is rough", "VASP supplied the band edges' small steps from the k-mesh to the true extrema, and the spin–orbit shift", "the two mixed elements' chemical potentials differ as the energies of formation of CdSe and CdTe do, or as nearly as the contact allows", "Cd₂SeTe is an ordered crystal, which stands for the alloy with equal parts", "a parent compound's calculated gap is 0.2 to 0.4 eV too narrow, so this crystal's is probably narrower than the real alloy's"], "caution": "Some of these results are doubtful; see the notes after them.", "electron_barrier_eV": 0.32, "hole_barrier_eV": 0.78, "hse06_band_gap_eV": 1.1, "interface_energy_J_per_m2": 0.63, "interface_energy_with_no_reservoir_J_per_m2": 0.84, "values_are": "means over the cells", "cells_without_a_result": 0, "barrier_standard_error_eV": 0.14, "barrier_standard_error_is": "from the 0.14 eV by which such a contact's cells usually scatter", "chemical_potentials_against_the_elements_eV": {"Cd": -0.55, "Se": -0.95, "Te": -0.55, "Zr": -1.94, "N": -1.94}, "cells": [{"contact_face": "(100)", "contact_strains_percent": [-1.8, -1.9], "area_angstrom2": 40.5, "formula": "Cd16N24Se10Te8Zr24", "electron_barrier_eV": 0.32, "hole_barrier_eV": 0.78, "interface_energy_J_per_m2": 0.63, "k_mesh": [4, 4, 1], "largest_force_eV_per_angstrom": 0.106, "relaxation_settled": true, "thickest_mixed_layer_angstrom": 0.0, "contact_atoms": 48, "contact_atoms_over_3.6_angstrom_from_the_semiconductors": 42, "structure_from_the_learned_potential": {"lattice_angstrom": [[4.5, 4.501, 0.0], [-4.5, 4.501, 0.0], [-2.195, -0.012, 42.4]], "species": ["N", "N", "N", "N", "Zr", "Zr", "Zr", "Zr", "Zr", "Zr", "N", "N", "N", "N", "Zr", "Zr", "Se", "Se", "Cd", "Cd", "Te", "Te", "Cd", "Cd", "Se", "Se", "Cd", "Cd", "Te", "Te", "Cd", "Cd", "Se", "Se", "Cd", "Cd", "Te", "Te", "Cd", "Cd", "Se", "Se", "Cd", "Cd", "Te", "Te", "Cd", "Cd", "Se", "Se", "Zr", "Zr", "N", "N", "N", "N", "Zr", "Zr", "Zr", "Zr", "Zr", "Zr", "N", "N", "N", "N", "N", "N", "N", "N", "Zr", "Zr", "Zr", "Zr", "N", "N", "N", "N", "Zr", "Zr", "Zr", "Zr"], "cartesian_positions_angstrom": [[2.234, 4.513, -19.148], [-2.266, 4.513, -19.148], [-0.018, 6.763, -19.144], [-0.018, 2.262, -19.144], [-0.018, 0.013, -19.227], [-0.018, 4.514, -19.227], [2.232, 2.262, -19.215], [-2.268, 2.262, -19.215], [-0.018, 6.764, -16.969], [-0.018, 2.263, -16.969], [-0.016, 0.014, -16.945], [-0.016, 4.514, -16.945], [2.234, 2.263, -16.899], [-2.267, 2.262, -16.899], [-2.266, 4.512, -16.714], [2.234, 4.512, -16.711], [-2.246, 4.506, -14.099], [2.254, 4.506, -14.098], [2.243, 6.757, -12.658], [-2.257, 6.754, -12.658], [-0.008, 6.756, -10.975], [-0.008, 2.256, -10.975], [-0.002, 4.505, -9.281], [-0.002, 9.006, -9.282], [2.247, 4.501, -7.8], [-2.254, 4.501, -7.8], [-2.25, 6.751, -6.324], [2.25, 6.751, -6.324], [0.0, 6.751, -4.631], [0.0, 2.25, -4.631], [0.0, 0.0, -2.94], [0.0, 4.501, -2.94], [2.25, 4.501, -1.47], [-2.25, 4.501, -1.47], [-2.25, 6.751, 0.0], [2.25, 6.751, 0.0], [0.0, 6.751, 1.693], [0.0, 2.25, 1.693], [0.0, 0.0, 3.384], [0.0, 4.501, 3.384], [2.25, 4.501, 4.854], [-2.25, 4.501, 4.854], [-2.25, 6.751, 6.324], [2.25, 6.751, 6.324], [-0.001, 6.743, 8.021], [-0.001, 2.242, 8.021], [-4.502, 4.49, 9.702], [-0.002, 4.49, 9.702], [2.248, 4.496, 11.138], [-2.252, 4.496, 11.139], [2.281, 4.5, 13.755], [-2.219, 4.5, 13.756], [-4.47, 4.5, 13.936], [0.03, 4.5, 13.936], [-2.217, 6.749, 13.984], [-2.217, 2.248, 13.984], [0.032, 2.25, 14.009], [0.032, 6.751, 14.009], [0.032, 4.5, 16.257], [-4.469, 4.5, 16.257], [-2.218, 2.249, 16.263], [-2.218, 6.75, 16.263], [0.033, 2.249, 16.186], [0.033, 6.75, 16.186], [-2.217, 4.5, 16.186], [2.284, 4.5, 16.187], [0.034, 4.5, 18.58], [-2.216, 6.75, 18.595], [-2.216, 2.25, 18.595], [-4.466, 4.5, 18.58], [2.284, 4.5, 18.568], [0.034, 6.751, 18.529], [0.034, 2.25, 18.529], [-2.216, 4.5, 18.567], [0.036, 2.25, 20.849], [-2.214, 4.501, 20.855], [2.286, 4.501, 20.855], [0.036, 6.751, 20.849], [-2.215, 6.752, 20.909], [0.035, 4.501, 20.872], [-4.465, 4.501, 20.872], [-2.215, 2.251, 20.909]]}, "structure_relaxed_in_r2scan": {"lattice_angstrom": [[4.5, 4.501, 0.0], [-4.5, 4.501, 0.0], [-2.205, -0.012, 42.332]], "species": ["N", "N", "N", "N", "Zr", "Zr", "Zr", "Zr", "Zr", "Zr", "N", "N", "N", "N", "Zr", "Zr", "Se", "Se", "Cd", "Cd", "Te", "Te", "Cd", "Cd", "Se", "Se", "Cd", "Cd", "Te", "Te", "Cd", "Cd", "Se", "Se", "Cd", "Cd", "Te", "Te", "Cd", "Cd", "Se", "Se", "Cd", "Cd", "Te", "Te", "Cd", "Cd", "Se", "Se", "Zr", "Zr", "N", "N", "N", "N", "Zr", "Zr", "Zr", "Zr", "Zr", "Zr", "N", "N", "N", "N", "N", "N", "N", "N", "Zr", "Zr", "Zr", "Zr", "N", "N", "N", "N", "Zr", "Zr", "Zr", "Zr"], "cartesian_positions_angstrom": [[2.238, 4.513, -19.112], [-2.262, 4.513, -19.112], [-0.011, 6.764, -19.114], [-0.011, 2.263, -19.114], [-0.012, 0.012, -19.226], [-0.012, 4.513, -19.226], [2.239, 2.263, -19.19], [-2.261, 2.263, -19.19], [-0.011, 6.764, -16.97], [-0.011, 2.263, -16.97], [-0.011, 0.013, -16.959], [-0.011, 4.513, -16.959], [2.238, 2.262, -16.915], [-2.262, 2.262, -16.915], [-2.262, 4.513, -16.708], [2.239, 4.513, -16.708], [-2.258, 4.507, -14.095], [2.243, 4.507, -14.095], [2.246, 6.757, -12.648], [-2.254, 6.757, -12.648], [-0.004, 6.755, -10.954], [-0.004, 2.254, -10.954], [-0.002, 4.504, -9.26], [-0.002, 9.005, -9.26], [2.248, 4.501, -7.792], [-2.252, 4.501, -7.792], [-2.25, 6.751, -6.324], [2.25, 6.751, -6.324], [0.0, 6.751, -4.631], [0.0, 2.25, -4.631], [0.0, 0.0, -2.94], [0.0, 4.501, -2.94], [2.25, 4.501, -1.47], [-2.25, 4.501, -1.47], [-2.25, 6.751, 0.0], [2.25, 6.751, 0.0], [0.0, 6.751, 1.693], [0.0, 2.25, 1.693], [0.0, 0.0, 3.384], [0.0, 4.501, 3.384], [2.25, 4.501, 4.854], [-2.25, 4.501, 4.854], [-2.25, 6.751, 6.324], [2.25, 6.751, 6.324], [0.002, 6.749, 8.018], [0.002, 2.248, 8.018], [-4.493, 4.498, 9.713], [0.007, 4.498, 9.713], [2.259, 4.5, 11.159], [-2.242, 4.5, 11.159], [2.281, 4.501, 13.773], [-2.219, 4.501, 13.773], [-4.47, 4.501, 13.979], [0.03, 4.501, 13.979], [-2.217, 6.752, 14.018], [-2.217, 2.251, 14.018], [0.032, 2.251, 14.036], [0.032, 6.752, 14.036], [0.032, 4.501, 16.289], [-4.468, 4.501, 16.289], [-2.218, 2.251, 16.253], [-2.218, 6.752, 16.253], [0.032, 2.251, 16.187], [0.032, 6.752, 16.187], [-2.218, 4.501, 16.176], [2.282, 4.501, 16.177], [0.032, 4.501, 18.57], [-2.217, 6.752, 18.574], [-2.217, 2.251, 18.574], [-4.468, 4.501, 18.57], [2.282, 4.501, 18.592], [0.033, 6.752, 18.495], [0.033, 2.251, 18.495], [-2.218, 4.501, 18.592], [0.033, 2.251, 20.82], [-2.216, 4.502, 20.821], [2.284, 4.502, 20.821], [0.033, 6.752, 20.82], [-2.217, 6.752, 20.904], [0.033, 4.501, 20.804], [-4.467, 4.501, 20.804], [-2.217, 2.251, 20.904]]}}], "notes_on_the_results": {"notes": ["in cell 1 the two interfaces together are rich in the semiconductor's anions, as the search could choose among a face's endings and add atoms; a real contact with fewer to draw on could have another barrier", "the search could add or remove atoms at the chemical potentials given, as if from a reservoir, and the interface energy includes what that gained; had the two crystals been their only source, with pure elements left over or the alloy's proportions shifted, the same cells would give 0.84 J/m², or less if those elements reacted in turn", "along (001) this ordered alloy is a stack of pure planes, and the search tried only three of each face's four endings, so which parent compound's layer meets the contact, and a surplus of up to a plane, may come from that limit or from only a slight preference"]}, "run_times": ["structure search with the learned potential PET-MAD, 2 runs (82 to 118 atoms): 421 to 775 s each on 16 vCPUs (AMD EPYC).", "r²SCAN relaxation in our DFT code (82 atoms): 109 s on 16 vCPUs (Intel Xeon).", "r²SCAN single point in our DFT code (82 atoms): 288 s on 16 vCPUs (AMD EPYC)."]}